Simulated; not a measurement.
{"formula": "Ti12GaAl3", "space_group": "Pmmm", "property": "relaxed structure and formation energy", "method": {"name": "r²SCAN", "program": "dft", "known_error": "On alloys and other crystals with few anions or none in our tests, it missed measured formation enthalpies by 0.05 eV per atom and volumes by 1.5% on average. Its competing phases and elements may have used any of our builds. Put on one zero, their energies agreed within 0.13 meV per atom in nine of ten, but about one magnetic run in fifty ended in another state."}, "notes": ["A learned potential took the relaxation's first steps, and DFT finished it. No distortion of lower symmetry was looked for, except any that an order of spins or orbitals brings, so the crystal may be unstable against one.", "The hull is built from a list of measured and predicted phases of these elements, in the same method. Most of those were relaxed by a learned potential and then loosely by DFT, which in a few left the potential's cell as it was.", "In our tests the cohesive energies of 22 transition metals missed by 0.4 eV per atom on average, and a compound carries its elements' errors in proportion.", "The states at the Fermi level are averaged over about 0.1 eV.", "A label such as Ti1 counts that element's sites, in the structure's order.", "The formation energy is relative to ω-Ti (lower in r²SCAN than its usual form), α-Ga and fcc Al.", "Our list of phases has no other structure of this formula, so none was compared.", "r²SCAN can give a metal moments that are too large, or that the real one lacks, and can choose the wrong order."], "values": {"formation_energy_eV_per_atom": -0.258, "energy_above_hull_meV_per_atom": 51, "cohesive_energy_eV_per_atom": 4.62, "band_gap_eV": 0.0, "states_at_fermi_level_per_eV_per_atom": 0.99, "unenhanced_sommerfeld_coefficient_mJ_per_K2_per_mol_of_atoms": 2.33, "density_g_per_cm3": 4.52, "volume_Å3_per_atom": 16.66, "magnetic_order": "antiferromagnetic", "kind_of_order_is_decided_in_this_method": true, "net_moment_μB_per_formula_unit": 0.0, "dimensions_of_bonding": 3, "is_polar": false, "nearest_neighbours_Å": {"Ti–Ti": 2.52, "Ti–Ga": 2.82, "Ti–Al": 2.85}, "neighbours": {"Ti1 and Ti3": "10 Ti (2 at 2.53 to 2.57 and 8 at 3.10 to 3.13 Å), 2 Al at 2.85 to 2.86 Å and 2 Ga at 2.85 to 2.86 Å", "Ti2 and Ti4": "10 Ti (2 at 2.52 to 2.57 and 8 at 3.13 to 3.15 Å) and 4 Al at 2.85 to 2.87 Å", "Ti5": "10 Ti (2 at 2.54 to 2.58 and 8 at 3.10 to 3.15 Å), 1 Ga at 2.82 Å and 3 Al (2 at 2.86 and 1 at 2.87 Å)", "Ga": "12 Ti (4 at 2.82, 4 at 2.85 and 4 at 2.86 Å) [icosahedron]", "Al1 and Al2": "12 Ti at 2.85 to 2.87 Å [icosahedron]"}, "lowest_mixture_of_other_formulas": [{"formula": "Ti3Al", "space_group": "P6_3/mmc", "share_of_atoms": 0.75, "formation_energy_eV_per_atom": -0.296, "structure_is_from": "the Materials Project"}, {"formula": "Ti3Ga", "space_group": "P6_3/mmc", "share_of_atoms": 0.25, "formation_energy_eV_per_atom": -0.346, "structure_is_from": "the Materials Project"}], "energy_above_that_mixture_meV_per_atom": 51}, "structure": {"cell": {"a": 5.124, "b": 5.109, "c": 10.186}, "sites": [["Ti", "2m", 0, 0.2515, 0], ["Ti", "2n", 0, 0.2498, 0.5], ["Ti", "2s", 0.5, 0, 0.1243], ["Ti", "2s", 0.5, 0, 0.3762], ["Ti", "4x", 0.2517, 0.5, 0.2476], ["Ga", "1f", 0.5, 0.5, 0], ["Al", "1h", 0.5, 0.5, 0.5], ["Al", "2q", 0, 0, 0.2493]], "relaxed_in": "r²SCAN", "before_relaxation": {"source": "a calculated one from the Alexandria database", "space_group": "Pmmm", "cell": {"a": 5.101, "b": 5.102, "c": 10.203}, "sites": [["Ti", "2m", 0, 0.251, 0], ["Ti", "2n", 0, 0.2498, 0.5], ["Ti", "2s", 0.5, 0, 0.1238], ["Ti", "2s", 0.5, 0, 0.374], ["Ti", "4x", 0.2502, 0.5, 0.2488], ["Ga", "1f", 0.5, 0.5, 0], ["Al", "1h", 0.5, 0.5, 0.5], ["Al", "2q", 0, 0, 0.2492]]}}, "run_times": {"relaxation_and_ground_state": ["The learned potential PET-MAD, first guess at the structure, which DFT may not use (16 atoms): 11 s on 4 vCPUs (Intel Xeon).", "r²SCAN single point, 2 runs (16 atoms): 21 s (180 k-points, light settings) and 26 s (48 k-points, spin-polarised) on 4 vCPUs (Intel Xeon).", "r²SCAN single point, 66 runs (spin-polarised): from 13 s to 2.2 min (both of those: 16 atoms, 180 k-points, light settings) on 16 vCPUs, summing to 46 min.", "r²SCAN relaxation, 5 runs (spin-polarised): from 20 s (16 atoms, 144 k-points, 4 steps) to 1.8 min (32 atoms, 72 k-points, 5 steps) on 16 vCPUs, summing to 4.8 min.", "r²SCAN single point (16 atoms, 180 k-points, spin-polarised, light settings): 5.4 min on 16 vCPUs (AMD EPYC).", "r²SCAN single point with band energies (32 atoms, 192 k-points, bands at 91 k-points, spin-polarised): 1.7 min on 16 vCPUs (AMD EPYC).", "Together these used 16 vCPU-hours."]}}